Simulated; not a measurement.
{"formula": "BaLaMnTe4", "space_group": "P2_1/m", "property": "refractive index and optical absorption", "method": {"name": "r²SCAN+rVV10 by independent particles, moved to HSE06's gap, without excitons, local fields, phonons or spin–orbit coupling", "program": "dft", "known_error": "We have no test on magnets, and in our tests on 54 other crystals with direct gaps over 1.2 eV, it missed the refractive index measured below the gap by 3% on average."}, "notes": ["Spin–orbit coupling, which is left out, may change the gap and this spectrum.", "HSE06 can hold up moments and open a false gap in a compound that is really a metal, as many with one d electron or a mixed valence are.", "The onsets share the error of HSE06's gap. In our tests on eight chalcogenides of divalent manganese, HSE06 missed the measured gap by 0.3 eV on average, and was about 1 eV too narrow in the one oxide.", "The remaining notes are on the crystal's structure and ground state.", "Without a U, the gap in r²SCAN+rVV10 of a compound with moments on an open d shell can be several times too narrow.", "r²SCAN+rVV10 can choose the wrong magnetic order, or give one to a crystal that really has none."], "caution": "Some of these results are doubtful; see the notes after them.", "structure": {"cell": {"a": 7.85, "b": 6.594, "c": 9.622, "beta": 107.51}, "sites": [["Ba", "2e", 0.2447, 0.25, 0.4378], ["La", "2e", 0.2385, 0.25, 0.9376], ["Mn", "2e", 0.7565, 0.25, 0.8172], ["Te", "2e", 0.9265, 0.25, 0.0993], ["Te", "2e", 0.9298, 0.25, 0.6217], ["Te", "4f", 0.4819, 0.5091, 0.7669]], "relaxed_in": "r²SCAN+rVV10", "starting_structure": "a calculated one from the Alexandria database"}, "values": {"refractive_index_at_long_wavelengths": 4.09, "electronic_permittivity": 20.0, "refractive_index_at_589_nm": 2.6, "refractive_index_at_589_nm_by_polarisation": {"along b": 1.27, "nearly perpendicular to the ab plane": 3.15, "at 3° from a": 3.38}, "birefringence_at_long_wavelengths": 3.891, "birefringence_at_589_nm": 2.11, "abbe_number": null, "onset_of_direct_absorption_at_1_per_μm_eV": 0.76, "onset_above_band_gap_eV": 0.01, "onset_of_direct_absorption_at_10_per_μm_eV": 0.8, "direct_absorption_at_589_nm_per_μm": 14, "efficiency_of_an_ideal_solar_cell_0.5_μm_thick_by_direct_absorption_percent": 25.0}, "ground_state": {"method": "r²SCAN+rVV10", "program": "dft", "energy_above_hull_meV_per_atom": 39, "magnetic_order": "antiferromagnetic"}, "notes_on_the_results": {"notes": ["Every transition is moved up by 0.29 eV, which makes the least direct gap 0.76 eV, as in HSE06. That is also its band gap.", "The transition across r²SCAN+rVV10's least direct gap is forbidden or nearly so: its Kane energy 2|p|²/m is under 0.01 eV. The first transition at that point whose mean Kane energy is 1 eV or more lies 0.05 eV higher. But absorption is strong just above that gap, so the transition across the least direct gap doesn't describe the edge.", "Some polarisation reaches 1 per μm at 0.76 eV, and at 1.79 eV all of them do, a spread of 1.03 eV. The first polarisation lies along b and the last at 5° from c, 89° apart.", "Up to 8 eV, the mean ε₂, smoothed by 0.1 eV, has peaks of 50 at 0.9 eV and 10 at 5.0 eV.", "Light of 589 nm lies above the direct gap, so the index there is the real part of a complex one, which we haven't tested and which can change fast with the wavelength. The mean index rises by 0.4324 from 656 to 486 nm, for an Abbe number of 3.7, which doesn't count, since the crystal absorbs at or near those wavelengths.", "The mean indices, the absorption, its onsets and the efficiency are from n and k averaged over the three principal polarisations, whose permittivities are the eigenvalues of the complex tensor. The electronic permittivity is the mean of those eigenvalues in the static limit, and so needn't be the mean index squared. At 589 nm the three polarisations have indices of 1.27, 3.15 and 3.38, and coefficients 4πk/λ of 32, 2.9 and 7.5 per μm. The onsets that are given for single polarisations are for linear ones, which needn't be these. Where the polarisations differ much, a real film or powder can be far from their mean, depending on its grains' size and orientation. Strong transitions at lower photon energies push at least one polarisation's ε₁ near or below zero there. Local fields and those transitions' lifetimes would move and weaken that resonance, so the values at this wavelength are only rough.", "Sunlight (AM1.5G) offers 57.2 mA/cm² above the band gap of 0.76 eV, of which a film 500 nm thick on a mirror, with no reflection at its front, absorbs 56.8. With only the radiative loss of a perfect absorber with that gap, a film's efficiency would be 25.0%.", "In a magnet one shift for all transitions is crude, and those within an ion's own shell, which colour many such crystals, are missing. Its magnetic order, with its orbitals, has less symmetry than the given structure, and so adds to any difference between polarisations. Domains, or warmth, would average that part out. If p, d or f levels of Te form a band edge, spin–orbit coupling mixes them, which can brighten a weak or forbidden transition, though not one that parity forbids, and can shrink the spread between polarisations. r²SCAN+rVV10 misplaces the f levels of La, so the transitions from or to them are unreliable.", "The remaining notes are on the crystal's structure and ground state.", "In its magnetic order, a distortion shifts atoms by up to 0.02 Å, which is averaged out in the structure that is given."]}, "run_times": {"this_property": ["HSE06 single point with band energies, 2 runs (28 atoms, 6 k-points, bands at 9 k-points, spin-polarised): 2.1 min each on 32 vCPUs (AMD EPYC).", "PBEsol+U single point, 2 runs (28 atoms, 4 k-points, spin-polarised): 22 to 23 s each on 4 vCPUs (AMD EPYC).", "PBEsol+U search for the lowest filling of the orbitals (28 atoms, 4 k-points, spin-polarised, light settings): 91 s on 4 vCPUs (AMD EPYC).", "r²SCAN+rVV10 single point with independent-particle optics (28 atoms, 45 k-points, 450 bands, k·p interpolation between the k-points, spin-polarised): 6.5 min on 16 vCPUs (AMD EPYC).", "r²SCAN+rVV10 single point with independent-particle optics (28 atoms, 45 k-points, 1 k-point for the optics, 125 empty bands, spin-polarised): 2.5 min on 16 vCPUs (AMD EPYC).", "Together these used 4.8 vCPU-hours."]}}